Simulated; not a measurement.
{"formula": "LiTl3Np2Te6", "space_group": "C2/m", "property": "altermagnetism and spin splitting", "method": {"name": "r²SCAN+rVV10", "program": "dft", "known_error": "Its classing of a given order agreed with a second analysis for all 137 antiferromagnets in our tests, so it is as sure as the calculated order and structure."}, "notes": ["The values leave out spin–orbit coupling.", "The remaining notes are on the crystal's structure and ground state.", "A partly filled 5f shell has several states in r²SCAN, and a calculation can end in one that is up to 0.1 eV per atom above the lowest, with another gap and another ranking of the magnetic orders.", "The moments on neptunium are the spins alone, without the orbital moment, which opposes the spin and is usually as large or larger. The real moments on neptunium, and their order, may be quite different, or they may vanish.", "With moments on an open 5f shell, the gap in r²SCAN+rVV10 was typically one to two thirds of HSE06's in our tests, both without spin–orbit coupling, which may narrow them.", "With spin–orbit coupling a gap in r²SCAN+rVV10 is usually too narrow, so it needn't be nearer the real one than the gap without.", "r²SCAN+rVV10 can choose the wrong magnetic order, or give one to a crystal that really has none."], "structure": {"cell": {"a": 7.632, "b": 13.215, "c": 8.423, "beta": 107.44}, "sites": [["Li", "2a", 0, 0, 0], ["Tl", "2d", 0, 0.5, 0.5], ["Tl", "4h", 0, 0.1644, 0.5], ["Np", "4g", 0, 0.3328, 0], ["Te", "4i", 0.2682, 0, 0.7901], ["Te", "8j", 0.2428, 0.1705, 0.2174]], "relaxed_in": "r²SCAN+rVV10", "starting_structure": "a calculated one from the Alexandria database"}, "values": {"is_altermagnet": false, "largest_spin_moment_within_a_sphere_μB": 3.35}, "ground_state": {"method": "r²SCAN+rVV10", "program": "dft", "energy_above_hull_meV_per_atom": 49, "magnetic_order": "antiferromagnetic"}, "notes_on_the_results": {"notes": ["In the calculated order, spins are opposed in all of the Np–Np pairs at 4.40 Å and in all at 4.42 Å. The real crystal's pattern can be another.", "It isn't an altermagnet, since an inversion takes one spin's atoms to the other's, which makes the two spins' bands the same at every k-point. None of the orders that were searched is one."]}}